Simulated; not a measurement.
{"formula": "Zn3SeS2", "space_group": "Cc", "property": "Seebeck coefficient against doping and temperature", "of": {"carriers": "holes"}, "method": {"name": "Boltzmann equation at a constant relaxation time, on r²SCAN's bands with spin–orbit coupling", "program": "The DFT code and BoltzTraP2 26.3.1"}, "notes": ["BoltzTraP2 interpolated the bands from 293 k-points that symmetry leaves distinct, and misses further points near the edges by about 1 meV.", "Each mass is that of one parabolic band with as many holes and the same conductivity or Seebeck coefficient.", "The values without an axis are for grains of all orientations side by side. In so low a symmetry the axes are the conductivity's principal ones, which are found anew at each doping and temperature.", "While one sign of carrier conducts, the coefficient depends on how the relaxation time changes with energy, and not on its length. The second set of values has scattering in proportion to the density of states, which in doped crystals missed measurements by more, nearly always falling short, and sometimes had the wrong sign.", "Doping only moves the Fermi level in the static crystal's bands, which is crude at 10²¹ per cm³. Phonon drag and polarons are left out, and whether the crystal can be so doped or so heated isn't calculated.", "The remaining notes are on the crystal's structure and ground state.", "The gap in r²SCAN is typically 20 to 30% too narrow, by our tests."], "caution": "Some of these results are doubtful; see the notes after them.", "structure": {"cell": {"a": 6.712, "b": 11.63, "c": 6.71, "beta": 109.46}, "sites": [["Zn", "4a", 0, 0.0828, 0], ["Zn", "4a", 0.0152, 0.2437, 0.5009], ["Zn", "4a", 0.0183, 0.4102, 0.0132], ["Se", "4a", 0.386, 0.0848, 0.1288], ["S", "4a", 0.3857, 0.2524, 0.6301], ["S", "4a", 0.3865, 0.417, 0.1297]], "relaxed_in": "r²SCAN", "starting_structure": "a calculated one from the Alexandria database"}, "values": {"net_doping_per_cm3": [1e+18, 1e+19, 1e+20, 1e+21], "seebeck_coefficient_microvolt_per_K": {"300 K": [526, 332, 164, 66], "600 K": [652, 455, 266, 117], "900 K": [719, 522, 327, 153]}, "seebeck_coefficient_with_scattering_by_density_of_states_microvolt_per_K": {"300 K": [422, 234, 95, 35], "600 K": [555, 359, 180, 68], "900 K": [630, 433, 244, 97]}, "seebeck_coefficient_by_axis_microvolt_per_K": {"best conducting": {"300 K": [508, 316, 155, 64], "600 K": [640, 443, 257, 113], "900 K": [710, 513, 319, 148]}, "second": {"300 K": [542, 347, 172, 67], "600 K": [661, 464, 274, 120], "900 K": [727, 529, 334, 158]}, "third": {"300 K": [540, 345, 169, 67], "600 K": [659, 461, 271, 117], "900 K": [723, 525, 330, 153]}}, "conductivity_over_relaxation_time_1e18_per_ohm_m_s": {"300 K": [0.034, 0.34, 3.2, 30], "600 K": [0.031, 0.31, 3.1, 30], "900 K": [0.03, 0.3, 3.0, 29]}, "conductivity_over_relaxation_time_by_axis_1e18_per_ohm_m_s": {"best conducting": {"300 K": [0.047, 0.46, 4.0, 34], "600 K": [0.039, 0.38, 3.7, 33], "900 K": [0.035, 0.35, 3.5, 32]}, "second": {"300 K": [0.028, 0.28, 2.8, 28], "600 K": [0.028, 0.28, 2.8, 28], "900 K": [0.028, 0.28, 2.8, 28]}, "third": {"300 K": [0.027, 0.27, 2.7, 27], "600 K": [0.027, 0.27, 2.7, 27], "900 K": [0.026, 0.26, 2.6, 26]}}, "fermi_level_below_the_valence_band_top_eV": {"300 K": [-0.08, -0.02, 0.06, 0.22], "600 K": [-0.24, -0.12, 0.01, 0.21], "900 K": [-0.42, -0.24, -0.06, 0.18]}, "conductivity_mass_in_electron_masses": {"300 K": [0.83, 0.84, 0.88, 0.95], "600 K": [0.9, 0.91, 0.92, 0.95], "900 K": [0.94, 0.94, 0.95, 0.98]}, "seebeck_mass_in_electron_masses": {"300 K": [1.3, 1.3, 1.5, 2.2], "600 K": [1.7, 1.7, 1.8, 2.2], "900 K": [1.9, 1.9, 2.0, 2.1]}, "highest_power_factor_over_relaxation_time_1e10_W_per_m_K2_s": {"300 K": 13, "600 K": 40, "900 K": 67}, "doping_at_that_power_factor_per_cm3": {"300 K": 1e+21, "600 K": 1e+21, "900 K": 1e+21}, "seebeck_coefficient_at_that_power_factor_microvolt_per_K": {"300 K": 66, "600 K": 117, "900 K": 153}, "with_a_coefficient_of_at_least_100_microvolt_per_K": {"highest_power_factor_over_relaxation_time_1e10_W_per_m_K2_s": {"300 K": 11}, "doping_at_that_power_factor_per_cm3": {"300 K": 3e+20}, "seebeck_coefficient_at_that_power_factor_microvolt_per_K": {"300 K": 101}}, "gap_of_these_bands_eV": 2.32}, "ground_state": {"method": "r²SCAN", "program": "dft", "energy_above_hull_meV_per_atom": 6, "magnetic_order": "none"}, "notes_on_the_results": {"notes": ["The bands have a gap of 2.32 eV, against a gap of 2.37 eV without spin–orbit coupling.", "Within 0.3 eV of their top, the valence bands have maxima at Γ (one valley), at Γ (one valley, 0.03 eV lower) and at Γ (one valley, 0.19 eV lower).", "The highest power factor is sought among the dopings of 10¹⁷ to 10²¹ per cm³ that give the coefficient the carriers' own sign, and leave the Fermi level within 0.5 eV of the gap. At 300, 600 and 900 K it is still rising at one of those limits. At 300 K its coefficient is under 100 μV/K in size, so the carriers' own conduction of heat would leave a poor thermoelectric."], "on_the_method": {"known_error": "In our only tests with gaps over 1 eV in r²SCAN, on three oxides and TiCoSb, whose gaps reach 2.2 eV, it fell short of all 14 measured coefficients, typically by a third."}}, "run_times": {"this_property": ["r²SCAN+SOC single point with band energies, 3 runs (12 atoms, 36 k-points): from 41 s (bands at 55 k-points) to 89 s (bands at 164 k-points) on 16 vCPUs (AMD EPYC), summing to 3.1 min.", "BoltzTraP2, band interpolation and Boltzmann transport (12 atoms, 14 bands, 293 irreducible k-points): 7 s on 4 vCPUs (AMD EPYC).", "BoltzTraP2, band interpolation and search for valleys (12 atoms, 14 bands, 293 irreducible k-points): 4 s on 4 vCPUs (AMD EPYC).", "Together these used 50 vCPU-minutes."]}}